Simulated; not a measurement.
{"formula": "Ba2AuGaP", "space_group": "P2_1/m", "property": "electric field gradients and quadrupole couplings", "method": {"name": "r²SCAN+rVV10", "program": "dft", "known_error": "These runs use's own PAW data, which differ from the ground state's."}, "notes": ["The gradients are for atoms at rest. Vzz is the tensor's principal value of largest size. A coupling is the size of eQVzz/h, for the isotope's tabulated quadrupole moment Q (Stone, IAEA, INDC(NDS)-0833, 2021). A site's number counts its element's sites in the structure's order.", "Spin–orbit coupling is left out, which can move the gradients at and beside Au. In our tests it moved some heavy elements' by next to nothing, and Bi's in Bi₂Se₃ by over half."], "caution": "Some of these results are doubtful; see the notes after them.", "structure": {"cell": {"a": 7.716, "b": 4.803, "c": 8.1, "beta": 94.19}, "sites": [["Ba", "2e", 0.1883, 0.25, 0.4995], ["Ba", "2e", 0.2417, 0.25, 0.9874], ["Au", "2e", 0.5532, 0.25, 0.3092], ["Ga", "2e", 0.5676, 0.25, 0.692], ["P", "2e", 0.8739, 0.25, 0.7647]], "relaxed_in": "r²SCAN+rVV10", "starting_structure": "a calculated one from the Alexandria database"}, "values": {"sites": {"Ba1": {"Vzz_1e21_V_per_m2": 2.3, "asymmetry": 0.21, "isotope": "137Ba", "quadrupole_coupling_size_MHz": 13.1, "highest_NQR_line_MHz": 6.61}, "Ba2": {"Vzz_1e21_V_per_m2": -3.25, "asymmetry": 0.43, "isotope": "137Ba", "quadrupole_coupling_size_MHz": 18.5, "highest_NQR_line_MHz": 9.56}, "Au": {"Vzz_1e21_V_per_m2": 43.2, "asymmetry": 0.8, "Vzz_axis": "at 69° to its shortest bond (to Ga)", "isotope": "197Au", "quadrupole_coupling_size_MHz": 571, "highest_NQR_line_MHz": 315}, "Ga": {"Vzz_1e21_V_per_m2": 8.05, "asymmetry": 0.22, "isotope": "69Ga", "quadrupole_coupling_size_MHz": 33.3, "highest_NQR_line_MHz": 16.8}, "P": {"Vzz_1e21_V_per_m2": 4.17, "asymmetry": 0.04}}}, "ground_state": {"method": "r²SCAN+rVV10", "program": "dft", "energy_above_hull_meV_per_atom": 57, "magnetic_order": "none"}, "notes_on_the_results": {"notes": ["By Löwdin's projections in the DFT code, Au's d orbitals hold 9.64 electrons, and dxy + dx²−y² − (dxz + dyz)/2 − dz² is −0.05, with z along the axis of Vzz. These counts move charge from anions to cations, so they compare only between sites with like neighbours, and to about 0.03 electron. A positive imbalance makes Vzz more positive, but uneven p orbitals, which aren't counted, often outweigh it.", "The gradient at Au is less sure than the known error says. Those of linear gold(I) were 11 to 38% too small, and those of square-planar gold(III) up to 1.9 mm/s off, most of all where the measured one is near zero.", "At Ba1, Ba2, Ga and P, a coarser mesh of k-points may change the gradient by up to a quarter, or by 0.04 × 10²¹ V/m² where it is small.", "Where the asymmetry is near 1, Vzz's sign and axis say little."]}, "run_times": {"this_property": ["r²SCAN+rVV10 single point with electric field gradients (10 atoms, 1,320 k-points): 65 s on 16 vCPUs (Intel Xeon).", "r²SCAN+rVV10 single point with electric field gradients on a coarser k-mesh as a check (10 atoms, 630 k-points): 66 s on 4 vCPUs (Intel Xeon).", "r²SCAN+rVV10 single point (10 atoms, 294 k-points): 25 s on 16 vCPUs (AMD EPYC).", "Together these used 28 vCPU-minutes."]}}